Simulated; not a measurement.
{"formula": "Ca8Ni2Ag", "space_group": "P-1", "property": "plasma frequency and Fermi velocity", "method": {"name": "r²SCAN", "program": "The DFT code and BoltzTraP2 26.3.1", "known_error": "In our tests on 28 metals, its plasma frequencies missed the measured ones by 13% in the median and were mostly too high, most of all in the magnets Fe and FeSn, at 1.7 and 2.6 times the measured."}, "notes": ["BoltzTraP2 interpolated the bands from 6806 irreducible k-points. The sums over the Fermi surface are at 300 K, without spin–orbit coupling. The plasma frequency is Drude's, unscreened. All electrons are taken to have one mean free path λ, which isn't calculated. Correlations that make electrons heavier are left out."], "values": {"plasma_frequency_eV": 2.77, "rms_fermi_velocity_1e5_m_per_s": 3.5, "resistivity_times_mean_free_path_1e-16_ohm_m2": 24.1, "lowest_plasma_frequency_eV": 2.55, "highest_plasma_frequency_eV": 3.06, "resistivity_times_mean_free_path_along_best_axis_1e-16_ohm_m2": 20.7, "resistivity_times_mean_free_path_along_worst_axis_1e-16_ohm_m2": 27.2}, "structure": {"cell": {"a": 6.65, "b": 7.282, "c": 7.319, "alpha": 88.75, "beta": 78.64, "gamma": 87.15}, "sites": [["Ca", "2i", 0.1796, 0.2899, 0.5903], ["Ca", "2i", 0.2557, 0.3938, 0.0658], ["Ca", "2i", 0.2817, 0.7723, 0.6977], ["Ca", "2i", 0.3283, 0.885, 0.2133], ["Ni", "2i", 0.4557, 0.5437, 0.3582], ["Ag", "1a", 0, 0, 0]], "relaxed_in": "r²SCAN", "starting_structure": "a calculated one from the Alexandria database"}, "ground_state": {"method": "r²SCAN", "program": "dft", "energy_above_hull_meV_per_atom": 51, "magnetic_order": "none"}, "notes_on_the_results": {"notes": ["The plasma frequency is 3.06 eV at 22° from c, 2.68 at 15° from [1−10] and 2.55 at 22° from [11−1], with a root mean square of 2.77. On their own k-mesh, these sums have 0.75 states per eV and atom at the Fermi level.", "The resistivity times λ is 20.7 × 10⁻¹⁶ Ω m² at 21° from c, 25.4 at 10° from [1−10] and 27.2 at 11° from [11−1], with a harmonic mean of 24.1."]}, "run_times": {"this_property": ["r²SCAN single point with band energies, 14 runs (11 atoms, 144 k-points): from 18 s (bands at 114 k-points) to 67 s (bands at 1,361 k-points) on 16 vCPUs (AMD EPYC), summing to 10 min.", "BoltzTraP2, band interpolation and Boltzmann transport, 4 runs (11 atoms, 8 bands): from 2 s (114 irreducible k-points) to 28 s (2,342 irreducible k-points) on 4 vCPUs (AMD EPYC), summing to 39 s.", "BoltzTraP2, band interpolation and Boltzmann transport (11 atoms, 8 bands, 6,806 irreducible k-points): 2.4 min on 32 vCPUs (AMD EPYC).", "Together these used 4.0 vCPU-hours."]}}